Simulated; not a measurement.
{"formula": "Pt2AsO6", "space_group": "P4_2/mnm", "property": "band gap", "method": {"name": "HSE06, without phonons or spin–orbit coupling, but for the values that name the coupling", "program": "dft", "known_error": "In our tests HSE06 closed several narrow gaps, of up to 0.3 eV, and an optical one of 0.75 eV. A zero can also be false where the real crystal has a lower symmetry."}, "notes": ["The calculation keeps the crystal's symmetry, so it could miss a gap that needs orbitals or charges to order, or atoms to pair."], "values": {"band_gap_eV": 0.0, "band_gap_with_spin_orbit_eV": 0.0}, "structure": {"cell": {"a": 4.57, "c": 9.244}, "sites": [["Pt", "4e", 0, 0, 0.3318], ["As", "2a", 0, 0, 0], ["O", "4f", 0.2995, 0.2995, 0], ["O", "8j", 0.3115, 0.3115, 0.3418]], "relaxed_in": "r²SCAN", "starting_structure": "a calculated one from the Alexandria database"}, "ground_state": {"method": "r²SCAN", "program": "dft", "energy_above_hull_meV_per_atom": 76, "band_gap_eV": 0.0, "band_gap_with_spin_orbit_eV": 0.0, "magnetic_order": "none"}, "notes_on_the_results": {"notes": ["When HSE06 is made self-consistent with spin–orbit coupling, there is still no gap."]}, "run_times": {"this_property": ["HSE06 single point with band energies (18 atoms, 72 k-points, bands at 4 k-points): 48 s on 16 vCPUs (Intel Xeon).", "HSE06 single point (18 atoms, 72 k-points): 19 s on 16 vCPUs (Intel Xeon).", "r²SCAN+SOC single point with band energies (18 atoms, 150 k-points, with a search for the band edges over many further k-points): 16 s on 16 vCPUs (Intel Xeon).", "HSE06+SOC single point with band energies (18 atoms, 72 k-points, bands at 2 k-points): 3.9 min on 32 vCPUs (Intel Xeon).", "Together these used 2.4 vCPU-hours."]}}